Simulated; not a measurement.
{"formula": "Cu(NO3)2", "space_group": "Pmn2_1", "property": "dielectric response", "method": {"name": "r²SCAN finite displacements for the vibrations and the Born charges, by forces and Berry phases, and HSE06 perturbation theory for the electronic permittivity, at 0 K, in its magnetic order", "program": "dft", "known_error": "In our tests of this method on magnetic insulators in which HSE06 gave a value, most of them with a U, the electronic permittivity was typically 5% from the measured one (12 crystals, whose mean errors reached 10%), and the static one typically 7% (15, many measured at room temperature, whose mean errors reached 21%)."}, "notes": ["Perturbation theory here doesn't take r²SCAN with spin, so the electronic permittivity is HSE06's, on the same structure.", "The indices and the reflectance, at normal incidence, hold well below the gap and above the vibrations, and the polarisability is by Clausius and Mossotti's relation. A single permittivity is a mean over directions, and the single index and the reflectance follow from the mean electronic permittivity. The principal indices are listed lowest first, and the birefringence is their spread.", "Tensors have x along a and y in the plane of a and b, and a Born tensor is that of the atom at its site's listed position, with a row for each direction of the field. An element's sites are numbered in the structure's order.", "The listed frequencies are harmonic, at Γ and transverse, with each degenerate set given once. Stability away from Γ wasn't calculated.", "The static permittivity is for a cell that keeps its shape, so it leaves out any part from a piezoelectric strain.", "The remaining notes are on the crystal's structure and ground state.", "r²SCAN can choose the wrong magnetic order, or give one to a crystal that really has none."], "caution": "Some of these results are doubtful; see the notes after them.", "values": {"static_permittivity": 4.28, "electronic_permittivity": 2.52, "ionic_permittivity": 1.76, "refractive_index": 1.59, "principal_refractive_indices": [1.524, 1.602, 1.638], "birefringence": 0.114, "reflectance_below_the_gap": 0.052, "electronic_polarisability_Å3_per_formula_unit": 9.49, "static_permittivity_tensor": [[4.71, 0, 0], [0, 4.15, 0], [0, 0, 3.98]], "electronic_permittivity_tensor": [[2.68, 0, 0], [0, 2.32, 0], [0, 0, 2.57]], "born_charges_e": [{"site": "Cu", "mean": 2.14, "tensor": [[2.53, -0.21, -0.41], [0.08, 1.85, -0.25], [0.27, -0.19, 2.03]]}, {"site": "N1", "mean": 2.15, "tensor": [[4.23, 0, 0], [0, 1.1, 0.76], [0, 0.85, 1.12]]}, {"site": "N2", "mean": 2.26, "tensor": [[4.18, 0, 0], [0, 0.85, -0.96], [0, -0.86, 1.76]]}, {"site": "N3", "mean": 1.98, "tensor": [[0.29, -0.18, 0.13], [-0.16, 2.7, -0.77], [-0.24, 1.36, 2.93]]}, {"site": "O1", "mean": -0.81, "tensor": [[-0.98, 0, 0], [0, -0.73, -0.45], [0, -0.49, -0.73]]}, {"site": "O2", "mean": -0.86, "tensor": [[-0.95, 0, 0], [0, -0.61, 0.5], [0, 0.54, -1.03]]}, {"site": "O3", "mean": -1.18, "tensor": [[-2.64, -0.46, -0.27], [-0.24, -0.47, -0.2], [-0.26, -0.23, -0.42]]}, {"site": "O4", "mean": -1.18, "tensor": [[-2.61, -0.34, 0.5], [-0.25, -0.37, 0.21], [0.37, 0.14, -0.57]]}, {"site": "O5", "mean": -1.09, "tensor": [[-0.29, 0.03, -0.01], [0.04, -0.95, -0.29], [-0.03, -0.91, -2.04]]}, {"site": "O6", "mean": -1.05, "tensor": [[-0.27, -0.01, -0.11], [-0.07, -1.21, 0.78], [0.15, 0.27, -1.66]]}, {"site": "O7", "mean": -0.98, "tensor": [[-0.26, 0.12, 0], [0.16, -1.86, 0.04], [0.09, -0.6, -0.84]]}], "infrared_active_frequencies_cm-1": [37, 51, 54, 60, 61, 73, 91, 98, 100, 104, 116, 118, 129, 134, 138, 139, 143, 146, 152, 152, 159, 164, 182, 188, 192, 200, 203, 207, 212, 220, 221, 234, 245, 247, 275, 286, 286, 314, 353, 356, 358, 418, 723, 732, 746, 747, 748, 762, 764, 769, 771, 776, 781, 782, 787, 789, 789, 793, 793, 794, 796, 1062, 1063, 1065, 1065, 1068, 1069, 1072, 1264, 1282, 1304, 1340, 1353, 1457, 1484, 1486, 1498, 1506, 1526, 1528], "permittivity_that_each_adds": [0.02, 0.04, 0.04, 0.02, 0.01, 0.01, 0.02, 0.05, 0.0, 0.01, 0.01, 0.05, 0.01, 0.0, 0.01, 0.04, 0.02, 0.0, 0.01, 0.04, 0.36, 0.08, 0.02, 0.01, 0.01, 0.0, 0.1, 0.01, 0.01, 0.0, 0.0, 0.0, 0.01, 0.0, 0.01, 0.0, 0.15, 0.03, 0.01, 0.01, 0.02, 0.15, 0.0, 0.0, 0.0, 0.0, 0.0, 0.0, 0.0, 0.0, 0.0, 0.0, 0.0, 0.0, 0.0, 0.0, 0.0, 0.0, 0.0, 0.0, 0.0, 0.0, 0.0, 0.0, 0.0, 0.0, 0.0, 0.0, 0.01, 0.16, 0.04, 0.06, 0.0, 0.06, 0.0, 0.0, 0.0, 0.01, 0.0, 0.01], "other_optical_frequencies_cm-1": [41, 58, 80, 112, 121, 148, 154, 195, 220, 224, 236, 280, 301, 363, 416, 723, 731, 749, 764, 790, 1071, 1264, 1303, 1366, 1456], "highest_polar_longitudinal_frequency_cm-1": 1548}, "measured": ["Measured on Cu(NO3)2 (phase not stated): refractive index 1.734 (at 589 nm, greatest principal value).", "Measured on Cu(NO3)2 (phase not stated): refractive index 1.719 (at 589 nm, middle principal value)."], "structure": {"cell": {"a": 11.124, "b": 5.077, "c": 8.361}, "sites": [["Cu", "4b", 0.249, 0.2259, 0], ["N", "2a", 0, 0.2296, 0.0412], ["N", "2a", 0, 0.7812, 0.4735], ["N", "4b", 0.2105, 0.23, 0.67], ["O", "2a", 0, 0.0483, 0.9463], ["O", "2a", 0, 0.6658, 0.6002], ["O", "4b", 0.0962, 0.332, 0.0951], ["O", "4b", 0.096, 0.8489, 0.401], ["O", "4b", 0.2015, 0.3799, 0.7896], ["O", "4b", 0.2118, 0.3202, 0.5339], ["O", "4b", 0.2182, 0.9838, 0.6949]], "relaxed_in": "r²SCAN", "starting_structure": "a calculated one from the Materials Project"}, "ground_state": {"method": "r²SCAN", "program": "dft", "energy_above_hull_meV_per_atom": 0, "magnetic_order": "antiferromagnetic"}, "notes_on_the_results": {"notes": ["Of the 1.76 that the ions add to the mean permittivity, 0.36 comes from the vibration at 159 cm⁻¹ (kinetic energy 52% Cu and 39% O), 0.16 from that at 1282 cm⁻¹ (75% N and 25% O) and 0.15 from that at 418 cm⁻¹ (64% O and 32% Cu). The polar vibrations' mean frequency, weighted by what each adds and taken over inverse squares, is 161 cm⁻¹. That leaves out those under 54 cm⁻¹, which together add only 0.06.", "The lowest optical vibration's kinetic energy is 46% O and 44% Cu, and the highest one's 65% N and 35% O.", "Where the gap without exact exchange is narrow or closed, as it is here, HSE06's electronic permittivity can be far off.", "For comparison, the crystal was relaxed again and calculated wholly in PBEsol, with a U of 7 eV on Cu. Its volume there is 2.5% larger. Its gap on the k-mesh is then 1.65 eV. That gives a mean electronic permittivity of 3.12 and a static one of 5.04, with the lowest vibration at 35 cm⁻¹. That relaxation, and any run in PBEsol with phonons or Berry phases, count in this record's times, but not in its values.", "The remaining notes are on the crystal's structure and ground state.", "Without a U, the gap in r²SCAN of a compound with moments on an open d shell can be several times too narrow."]}, "run_times": {"this_property": ["r²SCAN finite-difference Γ-point phonons with their ground state (36 atoms, 48 k-points, spin-polarised): 40 min on 16 vCPUs (AMD EPYC).", "r²SCAN single point with Berry-phase polarisation, 59 runs (36 atoms, 160 k-points, spin-polarised): 81 s to 2.2 min each on 16 vCPUs (AMD EPYC), summing to 1.9 h.", "HSE06 single point (36 atoms, 24 k-points, spin-polarised): 3.1 min on 16 vCPUs (AMD EPYC).", "HSE06 DFPT permittivity and Born charges with their ground state (36 atoms, 24 k-points, further k-points of its own for the field's response, spin-polarised): 15 min on 32 vCPUs (AMD EPYC).", "PBEsol+U single point, 2 runs (36 atoms, 24 k-points, spin-polarised): 40 to 47 s each on 4 vCPUs (AMD EPYC).", "PBEsol+U single point (36 atoms, 96 k-points, spin-polarised): 52 s on 16 vCPUs (AMD EPYC).", "PBEsol+U search for the lowest filling of the orbitals (36 atoms, 8 k-points, spin-polarised, light settings): 38 s on 4 vCPUs (AMD EPYC).", "PBEsol+U relaxation (36 atoms, 24 k-points, spin-polarised, 8 steps): 41 s on 16 vCPUs (AMD EPYC).", "PBEsol+U single point with band energies, 3 runs (36 atoms, 96 k-points, spin-polarised): from 60 s (bands at 17 k-points) to 88 s (bands at 74 k-points) on 16 vCPUs (AMD EPYC), summing to 3.5 min.", "PBEsol+U DFPT Γ-point phonons, permittivity and Born charges with their ground state (36 atoms, 36 k-points, further k-points of its own for the field's response, spin-polarised): 8.2 min on 16 vCPUs (AMD EPYC).", "Together these used 53 vCPU-hours."]}}